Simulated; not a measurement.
{"formula": "CdBe2Se3", "space_group": "Fdd2", "property": "point defect", "of": {"defect": "Li on Be's site", "site": ["Be", "8a", 0, 0, 0.4989]}, "method": {"name": "r²SCAN supercell at one k-point, searched from several starting structures in PBEsol, corrected for its size, and set against HSE06's band edges", "program": "VASP 6.6.1, with our DFT code for the band edges and the permittivity, and pydefect 0.10.1 for the correction", "known_error": "Twenty-four acceptors' levels were 0.26 eV from measured ones on average, and mostly too deep, and localised holes were up to 0.8 eV too deep; formation energies were 0.5 eV off for Schottky and Frenkel pairs, nearly all in halides, and a like calculation of neutral oxygen vacancies was 0.8 eV off."}, "notes": ["The remaining notes are on the crystal's structure and ground state.", "The gap in r²SCAN is typically 20 to 30% too narrow, by our tests."], "caution": "Some of these results are doubtful; see the notes after them.", "structure": {"cell": {"a": 7.817, "b": 23.376, "c": 10.769}, "sites": [["Cd", "16b", 0.0056, 0.172, 0], ["Be", "8a", 0, 0, 0.0007], ["Be", "8a", 0, 0, 0.4989], ["Be", "16b", 0.0016, 0.1649, 0.4972], ["Se", "16b", 0.0033, 0.2635, 0.1389], ["Se", "16b", 0.0268, 0.4243, 0.6218], ["Se", "16b", 0.0283, 0.082, 0.6102]], "relaxed_in": "r²SCAN", "starting_structure": "a calculated one from the Alexandria database"}, "values": {"host_band_gap_eV": 3.34, "stable_charges": [0, -1], "further_charges_may_be_stable": true, "transition_levels": [{"charges": "0/-1", "above_valence_band_eV": 0.37, "below_conduction_band_eV": 2.97, "kind": "hole localised at the defect"}], "formation_energy_with_fermi_level_at_valence_band_top_eV": {"0": 0.59, "-1": 0.96}, "formation_energy_with_fermi_level_in_mid_gap_eV": -0.71, "growth_for_these_energies": {"favours_the_defect": "most", "chemical_potentials_from_elements_at_0_K_eV": {"Li": -2.14, "Be": -1.88}, "in_equilibrium_with": ["the phases into which the crystal would decompose, in its place", "elemental Se", "solid BeSe from the Materials Project", "solid Li₂Se from the Materials Project"]}, "unpaired_electrons": {"0": 1, "-1": 0}}, "ground_state": {"method": "r²SCAN", "program": "our DFT code", "energy_above_hull_meV_per_atom": 52, "magnetic_order": "none"}, "notes_on_the_results": {"notes": ["Charges from +1 to −1 were calculated, in a supercell of 72 atoms whose images lie 10.8 Å apart. There, at one mean-value k-point, away from Γ, VASP relaxed eleven defect structures with PBEsol, and then, with r²SCAN, the best at each charge that the defect held. A relaxation stops, often at its first step in the second functional, once it is predicted to gain under 4 meV more in the first or 8 meV in the second, and that gain is counted. One that runs out of steps may have up to 50 meV left. The size correction (after Kumagai and Oba) uses a static permittivity of 8.8 to 9.3 by axis. Of three sites it is on the one that is lowest at a charge of −1, by 0.34 and 0.41 eV in PBEsol. Its other charges were started only there, and on another site its levels may differ.", "Aligned by the mean electrostatic potential, HSE06's valence-band top lies 0.31 eV below r²SCAN's, and its conduction-band bottom 0.11 eV above r²SCAN's, whose gap is 2.92 eV with the supercell's settings. Unless it is said below, a deep level stays put while those edges move, so its depth changes by that edge's shift.", "At the level (0/−1) the hole is localised on a pair of Se that were 3.56 Å apart. Its energy is taken from the orbital that it empties, in the distorted cell with that orbital filled, since r²SCAN would spread it out, and moves with the valence-band top from r²SCAN to HSE06. In our tests holes that spread this far over their neighbours came out 0.2 to 0.3 eV too deep in a cell of the usual size. It isn't known whether the defect can turn positive, since no starting structure put a second hole into the first one's distortion.", "At a charge of −1, it has 4 Se at 2.47 to 2.52 Å, where Be had 4 Se at 2.27 to 2.33 Å. At a charge of 0 the defect has the localised hole. It is shared by two Se, which close from 3.56 to 3.29 Å and hold 41% and 18% of its orbital.", "These energies put the crystal 52 meV per atom above its competing phases of other formulas, so it is taken as level with them, which narrows the chemical potentials' range or fixes them.", "The following capture's numbers are only for information, and aren't settled, since the carrier is loosely trapped, and in GaN such a one's emission came out 0.8 eV too low. At a charge of 0 the defect can capture an electron from the conduction-band bottom, which frees 2.97 eV. The atoms then move, by 2.9 amu^½ Å in mass-weighted distance, and give 0.42 eV to phonons, so the emission peaks at 2.55 eV. Of that relaxation, 0.10 eV is the correction for the cell's size, mostly for the ions' polarisation beyond it. The motion and its forces are only those within the cell. By the forces that set off that motion, the phonons' mean energy is 38 meV, and so the Huang–Rhys factor is 11. That makes the band 0.30 eV wide at half its height in the cold, and 0.38 eV at 300 K. The two states' parabolas cross 3.8 eV up, which is the classical barrier to capture without light. Any error in HSE06's gap passes into these energies.", "With the Fermi level less than 2.38 eV below the conduction-band bottom its energy is below zero, so it would form until it had pushed the Fermi level back. No growth is in equilibrium with so unstable a crystal. Its own atoms' chemical potentials are on average 0.05 eV higher than those that are used, and one element's may be many times that, which would shift the formation energies, but not the levels.", "Only the nearest neighbours are listed, so longer bonds may be left out. HSE06 often makes so wide a gap too narrow, by a few tenths of an eV or, in the widest, by over 2 eV, so levels may lie further from one edge or both than is given, and one just inside the true gap may be missed. The edges' error also passes into the formation energies of charged states, and of those with a shallow or localised carrier."]}, "run_times": {"this_property": ["Our DFT code, r²SCAN single point (24 atoms, 25 k-points): 26 s on 4 vCPUs (AMD EPYC).", "Our DFT code, HSE06 single point with band energies (24 atoms, 25 k-points, bands at 2 k-points): 4.1 min on 16 vCPUs (AMD EPYC).", "Our DFT code, r²SCAN single point with band energies (24 atoms, 48 k-points, bands at 4 k-points): 36 s on 4 vCPUs (AMD EPYC).", "Our DFT code, r²SCAN DFPT Γ-point phonons, permittivity and Born charges with their ground state (24 atoms, 32 k-points, further k-points of its own for the field's response): 3.4 min on 16 vCPUs (AMD EPYC).", "pydefect, finite-size charge corrections, 14 runs: 2 to 3 s each on 4 vCPUs, summing to 38 s.", "Its runs, timed or not, include those on the perfect crystal, and any on an element, but not those behind its hull of competing phases."]}}